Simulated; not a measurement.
{"formula": "SrHgRuO5", "space_group": "P6_3/m", "property": "Bader charges", "method": {"name": "r²SCAN, with Bader's analysis of the density", "program": "our DFT code", "known_error": "In our tests on over 100 crystals, our DFT code's and VASP's mean charges of an element differed by 0.01 e in the median, and by about 0.3 e at most, in perchlorates, where our DFT code's match a calculation with all the electrons."}, "notes": ["Sites are numbered by element in the order of the structure's list, and are given only where an element's atoms differ by 0.05 e or more.", "A Bader charge is not an oxidation state: in a salt it's usually smaller, and in an alloy it also counts how the atoms share the space.", "Our own script averages the atoms' charges, and gives any maximum of the density on a bond between two like atoms of a non-metal or metalloid to those atoms.", "The values leave out spin–orbit coupling.", "The remaining notes are on the crystal's structure and ground state.", "The magnetic orders were compared without spin–orbit coupling, which is strong on Ru, and can change which is lowest.", "r²SCAN can choose the wrong magnetic order, or give one to a crystal that really has none."], "caution": "The crystal's structure or ground state is in some doubt; see the notes after the results.", "structure": {"cell": {"a": 10.044, "c": 8.001}, "sites": [["Sr", "2b", 0, 0, 0], ["Sr", "4f", "1/3", "2/3", 0.0159], ["Hg", "6h", 0.3237, 0.0121, 0.25], ["Ru", "6h", 0.0188, 0.666, 0.25], ["O", "6h", 0.1268, 0.5442, 0.25], ["O", "6h", 0.2009, 0.1241, 0.25], ["O", "6h", 0.506, 0.3439, 0.25], ["O", "12i", 0.1151, 0.751, 0.0619]], "relaxed_in": "r²SCAN", "starting_structure": "a calculated one from the Materials Cloud three-dimensional crystals database, as copied in the data set Massive Atomic Diversity"}, "values": {"mean_charges_e": {"Sr": 1.69, "Hg": 1.03, "Ru": 2.18, "O": -0.98}, "charges_of_unlike_sites_e": {"O1": -1.09, "O2": -1.07, "O3": -0.96, "O4": -0.89}, "mean_basin_volumes_Å3": {"Sr": 17.2, "Hg": 19.3, "Ru": 10.7, "O": 13.8}}, "ground_state": {"method": "r²SCAN", "program": "our DFT code", "energy_above_hull_meV_per_atom": 0, "magnetic_order": "antiferromagnetic"}, "notes_on_the_results": {"notes": ["The remaining notes are on the crystal's structure and ground state.", "Without a U, the gap in r²SCAN of a compound with moments on an open d shell can be several times too narrow."]}, "run_times": {"this_property": ["Our DFT code, r²SCAN single point with Bader charges (96 atoms, 40 k-points, spin-polarised): 8.8 min on 16 vCPUs (AMD EPYC)."]}}